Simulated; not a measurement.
{"material": "Ag(111) on ReO₃(110) (rhenium trioxide structure)", "family": "metal films on metallic oxides", "design": {"metal": "Ag(111)", "substrate": "ReO3(110)"}, "interface": "Ag(111) on ReO₃(110) (rhenium trioxide structure)", "metal_structure": "fcc", "model": "A clean film on a clean face, at 0 K. It is strained to a common cell with at least six of its atoms to a layer, and never to a smaller one or a multiple of that, even where the two lattices match, so it usually meets the face at many different sites. The work of adhesion is the work to part them, or twice the metal's surface energy if that is less. The contact angle follows from it by the Young–Dupré equation.", "method": "r²SCAN+rVV10 with PAW, in the DFT code. The learned potential PET-MAD searched for the face's reconstruction and the film's placing, and DFT relaxed the lowest that it found, with the ceramic's lower half held and the film's outer layers rigid. There is no dipole correction. The film was laid on two reconstructions. The first is from a search of the face's smallest cell, and the second is the lowest that fits this cell from further searches, of larger cells too. The work is counted from the more stable interface, which is the second, to the lower of the two bare slabs and of the two free films. The structures, the distances and the work before the sides relax are that interface's. The ceramic's surface energy is that of the lowest reconstruction that PET-MAD found in short searches of the face's smallest cell and of larger ones, by r²SCAN+rVV10, with its own PAW datasets and a smooth cutoff centred on 540 eV. It was relaxed on the slab's top, and the underside's share was taken off, so that the value is for a slab with it on both faces. A longer search might lower it. Each material's crystal, the ceramic's surface energy and the metal's were calculated once beforehand, and aren't among this design's timed runs. The crystals are from the DFT code, and a surface energy whose method isn't given above is from the DFT code.", "check_against_measurements": {"summary": "No measurement of wetting was found for these crystals, so the values are unchecked. On insulating oxides and halides, the same method's changes were 0.73 J/m² off, against 0.84 for predicting none.", "properties": {}}, "known_limit": "There is no Hubbard U, and no spin unless the metal is a magnet, so the oxide's metal ions at the cut face may be poorly described.", "warnings": ["This face is polar, so half of its outermost plane was moved to the slab's other side. A real one may be compensated otherwise."], "caution": "Some of these results are doubtful; see the notes after them.", "work_of_adhesion_J_per_m2": 0.49, "work_to_part_J_per_m2": 0.49, "work_to_part_before_sides_relax_J_per_m2": 0.52, "work_to_part_by_PET_MAD_J_per_m2": 0.23, "given_back_as_sides_relax_J_per_m2": {"film": 0.0, "ceramic": 0.03}, "contact_angle_degrees": 127, "metal_surface_energy_J_per_m2": 1.24, "ceramic_surface_energy_mean_of_both_faces_J_per_m2": 0.85, "first_layer_above_highest_ceramic_atom_angstrom": 2.31, "first_layer_to_nearest_ceramic_atom": {"Ag–O": {"least_angstrom": 2.39, "mean_angstrom": 2.98, "film_atoms": 11, "film_atoms_near_the_least": 4, "near_means_within_angstrom": 0.35}, "Ag–Re": {"least_angstrom": 3.86, "mean_angstrom": 4.2, "film_atoms": 11, "film_atoms_near_the_least": 7, "near_means_within_angstrom": 0.35}}, "in_the_top_angstrom_of_a_cell_of_the_bare_face": "4 O, over the 4 cells that the film spans, for the reconstruction under the film", "area_angstrom2": 79.1, "film_principal_strains": [0.0328, -0.0314], "angle_as_laid_between_film_shortest_in_plane_bond_and_face_shortest_repeat_degrees": 19.5, "k_mesh": [4, 3, 1], "crystals": ["ReO₃ is indexed in Pm-3m, with a = 3.740 Å, as DFT relaxed it. It started from the Crystallography Open Database's entry 1010031, which PET-MAD relaxed first."], "structure_relaxed_by_PET_MAD": {"cell_angstrom": [[0.0, 7.481, 0.0], [-10.579, 0.0, 0.0], [0.0, 0.0, 31.303]], "elements": ["O", "O", "O", "O", "Re", "Re", "Re", "Re", "O", "O", "O", "O", "O", "O", "O", "O", "O", "O", "O", "O", "Re", "Re", "Re", "Re", "O", "O", "O", "O", "O", "O", "O", "O", "O", "O", "O", "O", "Re", "Re", "Re", "Re", "O", "O", "O", "O", "O", "O", "O", "O", "O", "O", "O", "O", "Re", "Re", "Re", "Re", "O", "O", "O", "O", "O", "O", "O", "O", "Ag", "Ag", "Ag", "Ag", "Ag", "Ag", "Ag", "Ag", "Ag", "Ag", "Ag", "Ag", "Ag", "Ag", "Ag", "Ag", "Ag", "Ag", "Ag", "Ag", "Ag", "Ag", "Ag", "Ag", "Ag", "Ag", "Ag", "Ag", "Ag", "Ag", "Ag", "Ag", "Ag", "Ag", "Ag", "Ag", "Ag", "Ag", "Ag", "Ag", "Ag", "Ag", "Ag", "Ag"], "positions_angstrom": [[-5.312, 0.001, 5.5], [-0.023, 0.001, 5.5], [-5.312, 3.742, 5.5], [-0.023, 3.742, 5.5], [-10.569, 7.478, 7.196], [-5.28, 7.478, 7.196], [-10.569, 3.738, 7.196], [-5.28, 3.738, 7.196], [-10.569, 1.87, 7.261], [-5.279, 1.87, 7.261], [-10.569, 5.61, 7.261], [-5.279, 5.61, 7.261], [-3.839, 0.0, 8.269], [-9.129, 0.0, 8.269], [-3.839, 3.74, 8.269], [-9.129, 3.74, 8.269], [-1.383, 0.0, 8.324], [-6.673, 0.0, 8.324], [-1.383, 3.741, 8.324], [-6.673, 3.741, 8.324], [-2.642, 0.0, 9.772], [-7.932, 0.0, 9.772], [-2.642, 3.741, 9.772], [-7.932, 3.741, 9.772], [-2.646, 1.87, 9.753], [-7.936, 1.87, 9.753], [-2.646, 5.611, 9.753], [-7.936, 5.611, 9.753], [-1.322, 0.0, 11.059], [-6.612, 0.0, 11.059], [-1.322, 3.74, 11.059], [-6.612, 3.74, 11.059], [-3.967, 0.0, 11.059], [-9.257, 0.0, 11.059], [-3.967, 3.74, 11.059], [-9.257, 3.74, 11.059], [-10.578, 7.48, 12.369], [-5.289, 7.48, 12.37], [-10.581, 3.741, 12.37], [-5.289, 3.738, 12.369], [-0.141, 1.871, 12.424], [-5.146, 1.869, 12.422], [-10.436, 5.611, 12.421], [-5.43, 5.61, 12.423], [-3.958, 7.235, 13.771], [-9.25, 0.243, 13.765], [-3.967, 3.981, 13.768], [-9.254, 3.5, 13.768], [-1.329, 7.237, 13.763], [-6.618, 0.248, 13.763], [-1.334, 3.993, 13.764], [-6.624, 3.495, 13.76], [-2.64, 0.378, 14.855], [-7.933, 7.104, 14.852], [-2.649, 3.365, 14.854], [-7.935, 4.118, 14.852], [-1.473, 1.876, 15.107], [-7.928, 0.513, 16.313], [-2.66, 4.246, 16.321], [-6.763, 5.611, 15.11], [-2.616, 6.988, 16.327], [-9.1, 5.613, 15.131], [-3.811, 1.868, 15.128], [-7.936, 3.236, 16.316], [-4.479, 7.491, 18.716], [-3.506, 12.237, 18.671], [-2.535, 9.522, 18.748], [-7.342, 8.151, 18.686], [-6.37, 5.433, 18.722], [-5.41, 10.192, 18.722], [-10.252, 8.854, 18.723], [-9.286, 6.128, 18.724], [-8.319, 10.894, 18.694], [-12.153, 6.809, 18.67], [-11.184, 11.566, 18.716], [-4.16, 9.146, 21.097], [-3.191, 6.425, 21.055], [-2.238, 11.2, 21.082], [-7.049, 9.837, 21.058], [-6.093, 7.118, 21.077], [-5.109, 11.875, 21.077], [-9.926, 10.515, 21.077], [-8.955, 7.796, 21.075], [-8.005, 12.544, 21.076], [-11.851, 8.465, 21.09], [-10.899, 5.764, 21.073], [-3.852, 10.822, 23.45], [-2.89, 8.102, 23.45], [-1.928, 5.381, 23.45], [-6.737, 11.502, 23.45], [-5.775, 8.782, 23.45], [-4.813, 6.061, 23.45], [-9.622, 12.182, 23.45], [-8.66, 9.462, 23.45], [-7.698, 6.741, 23.45], [-11.546, 10.142, 23.45], [-10.584, 7.421, 23.45], [-4.493, 7.648, 25.803], [-3.531, 12.408, 25.803], [-2.569, 9.688, 25.803], [-7.378, 8.328, 25.803], [-6.416, 5.608, 25.803], [-5.454, 10.368, 25.803], [-10.263, 9.008, 25.803], [-9.301, 6.288, 25.803], [-8.34, 11.048, 25.803], [-12.187, 6.968, 25.803], [-11.225, 11.728, 25.803]]}, "structure_relaxed_by_DFT": {"cell_angstrom": [[0.0, 7.481, 0.0], [-10.579, 0.0, 0.0], [0.0, 0.0, 31.303]], "elements": ["O", "O", "O", "O", "Re", "Re", "Re", "Re", "O", "O", "O", "O", "O", "O", "O", "O", "O", "O", "O", "O", "Re", "Re", "Re", "Re", "O", "O", "O", "O", "O", "O", "O", "O", "O", "O", "O", "O", "Re", "Re", "Re", "Re", "O", "O", "O", "O", "O", "O", "O", "O", "O", "O", "O", "O", "Re", "Re", "Re", "Re", "O", "O", "O", "O", "O", "O", "O", "O", "Ag", "Ag", "Ag", "Ag", "Ag", "Ag", "Ag", "Ag", "Ag", "Ag", "Ag", "Ag", "Ag", "Ag", "Ag", "Ag", "Ag", "Ag", "Ag", "Ag", "Ag", "Ag", "Ag", "Ag", "Ag", "Ag", "Ag", "Ag", "Ag", "Ag", "Ag", "Ag", "Ag", "Ag", "Ag", "Ag", "Ag", "Ag", "Ag", "Ag", "Ag", "Ag", "Ag", "Ag"], "positions_angstrom": [[-5.312, 0.001, 5.5], [-0.023, 0.001, 5.5], [-5.312, 3.742, 5.5], [-0.023, 3.742, 5.5], [-10.569, 7.478, 7.196], [-5.28, 7.478, 7.196], [-10.569, 3.738, 7.196], [-5.28, 3.738, 7.196], [-10.569, 1.87, 7.261], [-5.279, 1.87, 7.261], [-10.569, 5.61, 7.261], [-5.279, 5.61, 7.261], [-3.839, 0.0, 8.269], [-9.129, 0.0, 8.269], [-3.839, 3.74, 8.269], [-9.129, 3.74, 8.269], [-1.383, 0.0, 8.324], [-6.673, 0.0, 8.324], [-1.383, 3.741, 8.324], [-6.673, 3.741, 8.324], [-2.642, 0.0, 9.772], [-7.932, 0.0, 9.772], [-2.642, 3.741, 9.772], [-7.932, 3.741, 9.772], [-2.646, 1.87, 9.753], [-7.936, 1.87, 9.753], [-2.646, 5.611, 9.753], [-7.936, 5.611, 9.753], [-1.322, 0.0, 11.059], [-6.612, 0.0, 11.059], [-1.322, 3.74, 11.059], [-6.612, 3.74, 11.059], [-3.967, 0.0, 11.059], [-9.257, 0.0, 11.059], [-3.967, 3.74, 11.059], [-9.257, 3.74, 11.059], [-10.579, 7.481, 12.366], [-5.288, 7.48, 12.366], [-10.579, 3.741, 12.366], [-5.288, 3.741, 12.366], [-0.127, 1.871, 12.421], [-5.162, 1.87, 12.422], [-10.453, 5.611, 12.42], [-5.415, 5.611, 12.419], [-3.951, 7.27, 13.781], [-9.24, 0.209, 13.776], [-3.949, 3.952, 13.777], [-9.239, 3.534, 13.774], [-1.342, 7.273, 13.777], [-6.631, 0.205, 13.774], [-1.341, 3.953, 13.777], [-6.63, 3.535, 13.775], [-2.645, 0.374, 14.88], [-7.934, 7.108, 14.877], [-2.645, 3.372, 14.879], [-7.935, 4.115, 14.875], [-1.49, 1.873, 15.207], [-7.935, 0.563, 16.304], [-2.644, 4.298, 16.314], [-6.779, 5.611, 15.217], [-2.641, 6.937, 16.321], [-9.09, 5.611, 15.211], [-3.8, 1.874, 15.206], [-7.934, 3.178, 16.302], [-4.478, 7.47, 18.622], [-3.523, 12.223, 18.611], [-2.54, 9.493, 18.649], [-7.337, 8.127, 18.635], [-6.373, 5.414, 18.618], [-5.412, 10.172, 18.627], [-10.254, 8.827, 18.628], [-9.29, 6.1, 18.622], [-8.326, 10.872, 18.645], [-12.139, 6.774, 18.61], [-11.192, 11.534, 18.627], [-4.156, 9.136, 20.971], [-3.193, 6.416, 20.95], [-2.239, 11.187, 20.963], [-7.048, 9.822, 20.957], [-6.086, 7.103, 20.964], [-5.116, 11.861, 20.96], [-9.926, 10.5, 20.966], [-8.964, 7.782, 20.96], [-8.004, 12.543, 20.961], [-11.855, 8.458, 20.97], [-10.899, 5.744, 20.958], [-3.855, 10.826, 23.301], [-2.893, 8.106, 23.301], [-1.931, 5.385, 23.301], [-6.74, 11.506, 23.301], [-5.778, 8.786, 23.301], [-4.817, 6.065, 23.301], [-9.625, 12.186, 23.301], [-8.664, 9.466, 23.301], [-7.702, 6.746, 23.301], [-11.549, 10.146, 23.301], [-10.587, 7.426, 23.301], [-4.496, 7.652, 25.654], [-3.534, 12.413, 25.654], [-2.572, 9.692, 25.654], [-7.381, 8.332, 25.654], [-6.419, 5.612, 25.654], [-5.458, 10.372, 25.654], [-10.266, 9.012, 25.654], [-9.305, 6.292, 25.654], [-8.343, 11.052, 25.654], [-12.19, 6.972, 25.654], [-11.228, 11.733, 25.654]]}, "notes_on_the_results": {"warnings": ["The face's reconstructions come from short searches, so the film or the bare face may prefer yet another."]}, "run_times": ["search of a film's placings with PET-MAD (108 atoms): 112 s on 16 vCPUs (AMD EPYC).", "r²SCAN+rVV10 relaxation of a slab, 5 runs (44 to 108 atoms): 37 to 358 s each on 16 vCPUs (AMD EPYC).", "r²SCAN+rVV10 single point of a bare slab, 2 runs (64 atoms): 35 to 43 s each on 16 vCPUs (AMD EPYC).", "r²SCAN+rVV10 single point of a bare film in the DFT code, 2 runs (44 atoms): 45 to 55 s each on 16 vCPUs (AMD EPYC, Intel Xeon).", "r²SCAN+rVV10 single point of a joined cell, 2 runs (108 atoms): 106 to 126 s each on 16 vCPUs (AMD EPYC, Intel Xeon).", "search of a film's placings with PET-MAD (108 atoms): 129 s on 16 vCPUs (AMD EPYC).", "r²SCAN+rVV10 relaxation of a joined cell (108 atoms): 289 s on 16 vCPUs (AMD EPYC).", "r²SCAN+rVV10 relaxation of a bare slab, 2 runs (64 atoms): 64 to 281 s each on 16 vCPUs (AMD EPYC, Intel Xeon).", "r²SCAN+rVV10 relaxation of a bare film in the DFT code, 2 runs (44 atoms): 106 to 234 s each on 16 vCPUs (AMD EPYC, Intel Xeon)."]}